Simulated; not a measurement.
{"formula": "Au5In3", "space_group": "Cmcm", "property": "plasma frequency and Fermi velocity", "method": {"name": "r²SCAN", "program": "The DFT code and BoltzTraP2 26.3.1", "known_error": "In our tests on 28 metals, its plasma frequencies missed the measured ones by 13% in the median and were mostly too high, most of all in the magnets Fe and FeSn, at 1.7 and 2.6 times the measured."}, "notes": ["BoltzTraP2 interpolated the bands from 2004 irreducible k-points. The sums over the Fermi surface are at 300 K, without spin–orbit coupling. The plasma frequency is Drude's, unscreened. All electrons are taken to have one mean free path λ, which isn't calculated. Correlations that make electrons heavier are left out."], "values": {"plasma_frequency_eV": 5.33, "rms_fermi_velocity_1e5_m_per_s": 8.64, "resistivity_times_mean_free_path_1e-16_ohm_m2": 16.2, "lowest_plasma_frequency_eV": 5.2, "highest_plasma_frequency_eV": 5.54, "resistivity_times_mean_free_path_along_best_axis_1e-16_ohm_m2": 15.8, "resistivity_times_mean_free_path_along_worst_axis_1e-16_ohm_m2": 16.8}, "structure": {"cell": {"a": 8.154, "b": 7.56, "c": 10.591}, "sites": [["Au", "4c", 0, 0.0867, 0.25], ["Au", "8f", 0, 0.3097, 0.0222], ["Au", "8g", 0.1923, 0.4045, 0.25], ["In", "4c", 0, 0.7173, 0.25], ["In", "8e", 0.1957, 0, 0]], "relaxed_in": "r²SCAN", "starting_structure": "a calculated one from the Alexandria database"}, "ground_state": {"method": "r²SCAN", "program": "dft", "energy_above_hull_meV_per_atom": 32, "magnetic_order": "none"}, "notes_on_the_results": {"notes": ["The plasma frequency is 5.54 eV along c, 5.23 along b and 5.20 along a, with a root mean square of 5.33. On their own k-mesh, these sums have 0.30 states per eV and atom at the Fermi level.", "The resistivity times λ is 15.8 × 10⁻¹⁶ Ω m² along c, 16.1 along a and 16.8 along b, with a harmonic mean of 16.2."]}, "run_times": {"this_property": ["r²SCAN single point with band energies, 12 runs (16 atoms, 144 k-points): from 10 s (bands at 50 k-points) to 2.5 min (bands at 668 k-points) on 16 vCPUs, summing to 13 min.", "BoltzTraP2, band interpolation and Boltzmann transport, 5 runs (16 atoms): from 10 s (7 bands, 50 irreducible k-points) to 37 s (8 bands, 2,004 irreducible k-points) on 4 vCPUs (AMD EPYC), summing to 88 s.", "Together these used 3.6 vCPU-hours."]}}